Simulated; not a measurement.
{"material": "amorphous Hf₀.₈Si₀.₂O₂ on GaAs", "family": "amorphous insulators on silicon, germanium and other cubic channels", "design": {"channel": "GaAs", "host": "Hf", "guest": "Si", "share": 0.2, "nitrogen": 0}, "what": "one periodic stack of amorphous Hf₀.₈Si₀.₂O₂ and GaAs(001), with two interfaces", "formula": "Ga48Hf36As40O102Si9", "method": "A stack is periodic, with two abrupt interfaces on GaAs(001), and has no native oxide, interlayer, hydrogen or fixed charge. Both of the channel's faces end in Ga. The insulator has just enough extra anions to take the electrons of the faces' cut bonds. The insulator was melted and quenched between the faces by the learned potential PET-MAD, with every mass set to 25 u, under restraints that keep the channel whole, its back bonds free of anions, the anions apart and the film unpolarised. Then r²SCAN relaxed it for up to about eight steps at one k-point, with the channel's inner planes held, and lined up the two sides by the potentials at their atoms. The insulator's edges are medians over 6 cells of the glass alone, which PET-MAD quenched and r²SCAN relaxed. They are from PBE0 with 1/ε∞ of exact exchange, in one snapshot of PET-MAD's zero-point and 300 K vibrations. The channel's edges are HSE06's at r²SCAN's lattice, with the valence edge raised as spin–orbit coupling raises r²SCAN's. The code is our DFT code, but for the channel's lattice and spin–orbit shift and the glass's ε∞, which are VASP's.", "check_against_measurements": {"summary": "This method failed its check, against internal photoemission from one group on 12 channels and photoemission from seven groups on silicon. Between channels, a change in the insulator's conduction edge over the channel's valence edge was 0.68 eV off (root mean square), where 0.5 was allowed and predicting no change gives 0.70. A change of insulator was 0.69 eV off for electrons, against 0.64, and 0.87 for holes, against 0.92. Without silica, both were about twice as far off as predicting no change. Against internal photoemission, the conduction edges of insulators other than silica lay 0.5 eV too low on silicon, on average, and 0.5 eV too high on germanium. Barriers for holes were 0.7 eV too high on average, and Al₂O₃'s and HfO₂'s on silicon 0.9 to 2.3 eV too high. Nine of the alloy channels weren't compared, SiGe among them. The channel's gap, which the barrier for electrons subtracts, is unchecked, as are the density, the permittivity and the bonds.", "properties": {}}, "caveats": ["The potential feels no long-range field, and it sets where the ions near the interface end up, and so the interface's dipole. Melting eight pairs again in r²SCAN moved their mean barriers by up to 0.7 eV, and the standard errors leave that out.", "A stack has a gap if r²SCAN gives it over 0.3 eV at its one k-point. The others are averaged in, and the mean is unsound if they are the majority.", "By our own rule, a cell is partly crystallised if its cations' strongest Bragg peak is over half a perfect crystal's. Glassy ones have 0.15 to 0.4 of it, and some lie between.", "The hybrid's gaps of these glasses can miss those of real films by about 2 eV either way. Silica's is 9.9 eV against a measured 8.9 (Afanas'ev and Stesmans, 2000)."], "this_stack": {"electron_barrier_ev": 2.599, "hole_barrier_ev": 2.768, "r2scan_gap_at_one_k_point_ev": 1.405}, "mean_of_all_stacks": {"electron_barrier_ev": 2.361, "hole_barrier_ev": 3.006, "percent_with_a_gap": 90.0}, "partly_crystallised": false, "strongest_bragg_peak_of_the_cations": 0.272, "mean_atom_of_the_channel_faces": {"bonds_to_insulator_anions": 2.0, "bonds_to_insulator_cations": 0.0, "bonds_along_the_face": 0.0, "share_with_under_four_bonds": 0.062}, "largest_force_left_ev_angstrom": 0.11, "quench_ps": 13.8, "structure_from_learned_potential": {"lattice_angstrom": [[11.336, 0.0, 0.0], [0.0, 11.336, 0.0], [0.0, 0.0, 32.664]], "sites_fractional": [["Ga", 0.9856, 0.9715, 0.434], ["Ga", 0.2797, 0.2705, 0.4376], ["Ga", 0.0194, 0.5094, 0.4239], ["Ga", 0.2327, 0.7225, 0.4316], ["Ga", 0.5113, 0.0149, 0.4356], ["Ga", 0.7063, 0.2297, 0.443], ["Ga", 0.4784, 0.4906, 0.4375], ["Ga", 0.7641, 0.7677, 0.4404], ["As", 0.1317, 0.3615, 0.39], ["As", 0.3764, 0.1275, 0.3907], ["As", 0.1243, 0.868, 0.3904], ["As", 0.376, 0.6221, 0.3898], ["As", 0.6185, 0.3745, 0.3946], ["As", 0.8644, 0.1218, 0.3973], ["As", 0.629, 0.8768, 0.3941], ["As", 0.8701, 0.6296, 0.3921], ["Ga", 0.993, 0.2419, 0.3492], ["Ga", 0.2504, 0.0015, 0.3479], ["Ga", 0.9969, 0.7485, 0.3464], ["Ga", 0.2501, 0.4967, 0.3465], ["Ga", 0.4999, 0.2516, 0.3476], ["Ga", 0.7506, 0.0007, 0.3487], ["Ga", 0.5021, 0.7528, 0.3485], ["Ga", 0.7464, 0.4971, 0.3492], ["As", 0.125, 0.125, 0.3037], ["As", 0.375, 0.375, 0.3037], ["As", 0.125, 0.625, 0.3037], ["As", 0.375, 0.875, 0.3037], ["As", 0.625, 0.125, 0.3037], ["As", 0.875, 0.375, 0.3037], ["As", 0.625, 0.625, 0.3037], ["As", 0.875, 0.875, 0.3037], ["Ga", 0.0, 0.0, 0.2603], ["Ga", 0.25, 0.25, 0.2603], ["Ga", 0.0, 0.5, 0.2603], ["Ga", 0.25, 0.75, 0.2603], ["Ga", 0.5, 0.0, 0.2603], ["Ga", 0.75, 0.25, 0.2603], ["Ga", 0.5, 0.5, 0.2603], ["Ga", 0.75, 0.75, 0.2603], ["As", 0.125, 0.375, 0.2169], ["As", 0.375, 0.125, 0.2169], ["As", 0.125, 0.875, 0.2169], ["As", 0.375, 0.625, 0.2169], ["As", 0.625, 0.375, 0.2169], ["As", 0.875, 0.125, 0.2169], ["As", 0.625, 0.875, 0.2169], ["As", 0.875, 0.625, 0.2169], ["Ga", 0.0, 0.25, 0.1735], ["Ga", 0.25, 0.0, 0.1735], ["Ga", 0.0, 0.75, 0.1735], ["Ga", 0.25, 0.5, 0.1735], ["Ga", 0.5, 0.25, 0.1735], ["Ga", 0.75, 0.0, 0.1735], ["Ga", 0.5, 0.75, 0.1735], ["Ga", 0.75, 0.5, 0.1735], ["As", 0.125, 0.125, 0.1301], ["As", 0.375, 0.375, 0.1301], ["As", 0.125, 0.625, 0.1301], ["As", 0.375, 0.875, 0.1301], ["As", 0.625, 0.125, 0.1301], ["As", 0.875, 0.375, 0.1301], ["As", 0.625, 0.625, 0.1301], ["As", 0.875, 0.875, 0.1301], ["Ga", 0.0038, 0.9973, 0.0839], ["Ga", 0.2521, 0.2513, 0.0835], ["Ga", 0.0007, 0.5051, 0.0873], ["Ga", 0.2428, 0.7588, 0.0855], ["Ga", 0.5005, 0.0021, 0.083], ["Ga", 0.7467, 0.2513, 0.0898], ["Ga", 0.5001, 0.5015, 0.0873], ["Ga", 0.7492, 0.7515, 0.0862], ["As", 0.1327, 0.3942, 0.0422], ["As", 0.3767, 0.1306, 0.0387], ["As", 0.1246, 0.8764, 0.0361], ["As", 0.3797, 0.6387, 0.0449], ["As", 0.6209, 0.3667, 0.0474], ["As", 0.8723, 0.1346, 0.0465], ["As", 0.6469, 0.8885, 0.041], ["As", 0.885, 0.635, 0.0451], ["Ga", 0.9825, 0.2799, 0.0075], ["Ga", 0.2646, 0.9958, 0.9923], ["Ga", 0.0426, 0.699, 0.9896], ["Ga", 0.2943, 0.4906, 0.9994], ["Ga", 0.5302, 0.2319, 0.9933], ["Ga", 0.7576, 0.0481, 0.9903], ["Ga", 0.4883, 0.7909, 0.0054], ["Ga", 0.7695, 0.4835, 0.0141], ["O", 0.4755, 0.0431, 0.8598], ["O", 0.1036, 0.4167, 0.7213], ["O", 0.9561, 0.6664, 0.8004], ["Si", 0.8706, 0.1273, 0.5952], ["O", 0.9916, 0.1882, 0.7234], ["Hf", 0.1618, 0.3766, 0.596], ["O", 0.0797, 0.207, 0.7989], ["Hf", 0.7748, 0.756, 0.6037], ["O", 0.3383, 0.4202, 0.761], ["O", 0.801, 0.3203, 0.4747], ["Hf", 0.8221, 0.6989, 0.7585], ["O", 0.2907, 0.0353, 0.5411], ["Hf", 0.3596, 0.4191, 0.8239], ["O", 0.8849, 0.8633, 0.4621], ["O", 0.8594, 0.5067, 0.7442], ["O", 0.69, 0.7047, 0.4826], ["O", 0.0244, 0.6014, 0.876], ["Hf", 0.4761, 0.4952, 0.6251], ["O", 0.4185, 0.141, 0.9297], ["O", 0.9427, 0.1721, 0.8689], ["O", 0.3899, 0.0058, 0.7787], ["O", 0.3815, 0.8651, 0.9019], ["O", 0.3854, 0.3567, 0.9876], ["O", 0.8297, 0.8288, 0.8436], ["Hf", 0.0427, 0.1053, 0.9211], ["Si", 0.4904, 0.979, 0.8153], ["Hf", 0.0419, 0.3256, 0.8531], ["Hf", 0.765, 0.4203, 0.7901], ["Hf", 0.7763, 0.9472, 0.7999], ["Hf", 0.4887, 0.4982, 0.7385], ["O", 0.6772, 0.7831, 0.7796], ["O", 0.7988, 0.6755, 0.6999], ["Si", 0.5334, 0.7236, 0.6679], ["Si", 0.6781, 0.9895, 0.5568], ["O", 0.9003, 0.8585, 0.7621], ["O", 0.8062, 0.2529, 0.5879], ["O", 0.1738, 0.3099, 0.6544], ["Hf", 0.9902, 0.277, 0.6704], ["Hf", 0.7873, 0.3949, 0.9259], ["O", 0.7581, 0.0181, 0.5164], ["O", 0.9949, 0.4643, 0.4803], ["O", 0.601, 0.3363, 0.9538], ["O", 0.6535, 0.4224, 0.7384], ["O", 0.7394, 0.5891, 0.8093], ["O", 0.3568, 0.5909, 0.8517], ["O", 0.4107, 0.9207, 0.9802], ["O", 0.5198, 0.7236, 0.9553], ["O", 0.614, 0.0096, 0.7944], ["O", 0.7419, 0.2406, 0.9013], ["O", 0.9943, 0.3977, 0.6145], ["Hf", 0.7426, 0.508, 0.687], ["Si", 0.9996, 0.1226, 0.7671], ["O", 0.6422, 0.77, 0.6417], ["Hf", 0.8715, 0.6512, 0.8583], ["Si", 0.9102, 0.3556, 0.5027], ["Hf", 0.5968, 0.6618, 0.5307], ["O", 0.3286, 0.2349, 0.818], ["O", 0.6862, 0.8441, 0.559], ["O", 0.3301, 0.4329, 0.5959], ["O", 0.438, 0.6582, 0.6386], ["Hf", 0.3993, 0.6793, 0.907], ["O", 0.7604, 0.2728, 0.8235], ["Hf", 0.6663, 0.6648, 0.9244], ["Hf", 0.9096, 0.9361, 0.5212], ["O", 0.0446, 0.0049, 0.4874], ["Hf", 0.038, 0.5216, 0.7638], ["O", 0.4655, 0.8344, 0.8122], ["O", 0.1435, 0.8091, 0.831], ["O", 0.5732, 0.7174, 0.8716], ["O", 0.4104, 0.4247, 0.685], ["O", 0.3285, 0.5457, 0.9461], ["Hf", 0.3282, 0.1665, 0.8778], ["Si", 0.071, 0.7355, 0.5696], ["O", 0.258, 0.1862, 0.4845], ["O", 0.0765, 0.6733, 0.6144], ["O", 0.7247, 0.546, 0.9647], ["O", 0.139, 0.5958, 0.4554], ["O", 0.5108, 0.5235, 0.5652], ["O", 0.4489, 0.286, 0.5346], ["Hf", 0.1729, 0.6293, 0.847], ["O", 0.8629, 0.3713, 0.984], ["Hf", 0.3916, 0.4416, 0.5275], ["Hf", 0.3966, 0.8294, 0.7505], ["O", 0.4475, 0.6605, 0.7627], ["O", 0.9457, 0.4201, 0.8081], ["Hf", 0.1961, 0.8923, 0.8853], ["O", 0.8669, 0.0302, 0.9475], ["Hf", 0.9681, 0.686, 0.6641], ["O", 0.0914, 0.0059, 0.7686], ["O", 0.4771, 0.8225, 0.6975], ["O", 0.5323, 0.5419, 0.911], ["Hf", 0.3283, 0.8594, 0.5258], ["Hf", 0.565, 0.6733, 0.8136], ["Hf", 0.8186, 0.4276, 0.5982], ["O", 0.9453, 0.3818, 0.8994], ["O", 0.5499, 0.0472, 0.5554], ["O", 0.8727, 0.0865, 0.7843], ["O", 0.2392, 0.0308, 0.8483], ["O", 0.2678, 0.1886, 0.7327], ["O", 0.3619, 0.3946, 0.461], ["O", 0.2208, 0.7187, 0.8999], ["O", 0.9412, 0.8057, 0.5625], ["O", 0.7607, 0.5351, 0.8869], ["O", 0.1702, 0.2271, 0.5727], ["Hf", 0.2604, 0.3428, 0.7083], ["Hf", 0.4335, 0.1194, 0.517], ["O", 0.9455, 0.1412, 0.6372], ["O", 0.198, 0.0096, 0.9381], ["Si", 0.1065, 0.5429, 0.5016], ["O", 0.4613, 0.765, 0.5434], ["O", 0.5761, 0.6052, 0.6958], ["O", 0.0089, 0.2554, 0.5072], ["O", 0.8318, 0.7392, 0.9145], ["Hf", 0.0805, 0.8051, 0.7719], ["O", 0.0562, 0.6362, 0.5332], ["O", 0.0193, 0.9353, 0.8963], ["O", 0.503, 0.5447, 0.4903], ["O", 0.1811, 0.4396, 0.8375], ["O", 0.8977, 0.8222, 0.6434], ["O", 0.9646, 0.0721, 0.56], ["O", 0.7636, 0.027, 0.5958], ["O", 0.527, 0.4851, 0.804], ["O", 0.843, 0.3689, 0.673], ["O", 0.5786, 0.145, 0.4647], ["O", 0.6083, 0.0915, 0.9748], ["Hf", 0.2407, 0.1096, 0.7856], ["O", 0.7653, 0.0423, 0.8575], ["O", 0.6498, 0.4508, 0.6347], ["O", 0.1824, 0.817, 0.5599], ["O", 0.8502, 0.5816, 0.6355], ["O", 0.2727, 0.773, 0.4802], ["O", 0.1686, 0.6258, 0.7844], ["Hf", 0.1292, 0.1354, 0.5238], ["Hf", 0.5009, 0.9821, 0.9271], ["Si", 0.7982, 0.1837, 0.8608], ["O", 0.431, 0.9675, 0.4817], ["O", 0.7278, 0.6135, 0.5712], ["O", 0.3967, 0.339, 0.8793], ["O", 0.2313, 0.8294, 0.7418], ["O", 0.6601, 0.902, 0.9227], ["O", 0.2013, 0.464, 0.5272], ["Hf", 0.4529, 0.4046, 0.9325], ["O", 0.055, 0.1847, 0.9721], ["Hf", 0.8267, 0.9147, 0.9007], ["O", 0.8707, 0.4326, 0.5413], ["O", 0.023, 0.6791, 0.725], ["O", 0.1589, 0.2233, 0.8906]]}, "structure_after_r2scan": {"lattice_angstrom": [[11.336, 0.0, 0.0], [0.0, 11.336, 0.0], [0.0, 0.0, 32.664]], "sites_fractional": [["Ga", 0.9859, 0.968, 0.432], ["Ga", 0.2786, 0.2691, 0.4353], ["Ga", 0.0179, 0.5081, 0.4211], ["Ga", 0.2308, 0.7223, 0.4293], ["Ga", 0.5108, 0.0126, 0.4337], ["Ga", 0.7073, 0.2261, 0.4413], ["Ga", 0.4787, 0.4871, 0.4354], ["Ga", 0.7636, 0.7647, 0.4386], ["As", 0.1307, 0.3602, 0.3883], ["As", 0.3762, 0.1258, 0.3894], ["As", 0.1242, 0.8675, 0.3883], ["As", 0.3774, 0.6223, 0.3891], ["As", 0.6195, 0.3722, 0.3935], ["As", 0.8647, 0.1198, 0.3967], ["As", 0.6287, 0.8753, 0.393], ["As", 0.869, 0.6281, 0.3906], ["Ga", 0.9913, 0.2404, 0.3486], ["Ga", 0.2501, 0.001, 0.3472], ["Ga", 0.9961, 0.7477, 0.3457], ["Ga", 0.2504, 0.4972, 0.3464], ["Ga", 0.4999, 0.2509, 0.3471], ["Ga", 0.75, 0.9998, 0.3483], ["Ga", 0.5024, 0.7526, 0.348], ["Ga", 0.7453, 0.4955, 0.3485], ["As", 0.125, 0.125, 0.3037], ["As", 0.375, 0.375, 0.3037], ["As", 0.125, 0.625, 0.3037], ["As", 0.375, 0.875, 0.3037], ["As", 0.625, 0.125, 0.3037], ["As", 0.875, 0.375, 0.3037], ["As", 0.625, 0.625, 0.3037], ["As", 0.875, 0.875, 0.3037], ["Ga", 0.0, 0.0, 0.2603], ["Ga", 0.25, 0.25, 0.2603], ["Ga", 0.0, 0.5, 0.2603], ["Ga", 0.25, 0.75, 0.2603], ["Ga", 0.5, 0.0, 0.2603], ["Ga", 0.75, 0.25, 0.2603], ["Ga", 0.5, 0.5, 0.2603], ["Ga", 0.75, 0.75, 0.2603], ["As", 0.125, 0.375, 0.2169], ["As", 0.375, 0.125, 0.2169], ["As", 0.125, 0.875, 0.2169], ["As", 0.375, 0.625, 0.2169], ["As", 0.625, 0.375, 0.2169], ["As", 0.875, 0.125, 0.2169], ["As", 0.625, 0.875, 0.2169], ["As", 0.875, 0.625, 0.2169], ["Ga", 0.0, 0.25, 0.1735], ["Ga", 0.25, 0.0, 0.1735], ["Ga", 0.0, 0.75, 0.1735], ["Ga", 0.25, 0.5, 0.1735], ["Ga", 0.5, 0.25, 0.1735], ["Ga", 0.75, 0.0, 0.1735], ["Ga", 0.5, 0.75, 0.1735], ["Ga", 0.75, 0.5, 0.1735], ["As", 0.125, 0.125, 0.1301], ["As", 0.375, 0.375, 0.1301], ["As", 0.125, 0.625, 0.1301], ["As", 0.375, 0.875, 0.1301], ["As", 0.625, 0.125, 0.1301], ["As", 0.875, 0.375, 0.1301], ["As", 0.625, 0.625, 0.1301], ["As", 0.875, 0.875, 0.1301], ["Ga", 0.9987, 0.001, 0.0855], ["Ga", 0.2514, 0.251, 0.0832], ["Ga", 0.0097, 0.495, 0.0883], ["Ga", 0.2478, 0.7523, 0.0864], ["Ga", 0.5017, 0.9993, 0.0828], ["Ga", 0.7496, 0.248, 0.0891], ["Ga", 0.4977, 0.5034, 0.0869], ["Ga", 0.7418, 0.7585, 0.0874], ["As", 0.1328, 0.3883, 0.0394], ["As", 0.3798, 0.1301, 0.0379], ["As", 0.1453, 0.8977, 0.0385], ["As", 0.3791, 0.6363, 0.0422], ["As", 0.6189, 0.3639, 0.0477], ["As", 0.8703, 0.1298, 0.0437], ["As", 0.6448, 0.8876, 0.0382], ["As", 0.8683, 0.6155, 0.0488], ["Ga", 0.9821, 0.2731, 0.0048], ["Ga", 0.3027, 0.0421, 0.9742], ["Ga", 0.0071, 0.7525, 0.0271], ["Ga", 0.2963, 0.4833, 0.9972], ["Ga", 0.5364, 0.2327, 0.9927], ["Ga", 0.7549, 0.0437, 0.9863], ["Ga", 0.4857, 0.7893, 0.0022], ["Ga", 0.7608, 0.4688, 0.0093], ["O", 0.4741, 0.0355, 0.8579], ["O", 0.0976, 0.4075, 0.7189], ["O", 0.9487, 0.6592, 0.7963], ["Si", 0.8666, 0.12, 0.5924], ["O", 0.987, 0.1778, 0.7206], ["Hf", 0.1592, 0.3703, 0.5959], ["O", 0.0762, 0.1997, 0.7957], ["Hf", 0.7705, 0.7448, 0.601], ["O", 0.3349, 0.4097, 0.7596], ["O", 0.7991, 0.3217, 0.4723], ["Hf", 0.8137, 0.6923, 0.7554], ["O", 0.2885, 0.0337, 0.5389], ["Hf", 0.3604, 0.4062, 0.8222], ["O", 0.8855, 0.8594, 0.4592], ["O", 0.8502, 0.4977, 0.7419], ["O", 0.686, 0.7005, 0.4798], ["O", 0.0223, 0.5864, 0.8706], ["Hf", 0.4711, 0.4881, 0.6226], ["O", 0.3994, 0.1205, 0.9309], ["O", 0.9374, 0.1666, 0.864], ["O", 0.3864, 0.9974, 0.7763], ["O", 0.3802, 0.8572, 0.8983], ["O", 0.3881, 0.351, 0.9857], ["O", 0.8272, 0.8206, 0.8401], ["Hf", 0.0343, 0.1012, 0.9177], ["Si", 0.4864, 0.9709, 0.813], ["Hf", 0.0371, 0.3215, 0.8501], ["Hf", 0.7517, 0.4132, 0.7874], ["Hf", 0.7718, 0.9389, 0.7969], ["Hf", 0.4828, 0.4891, 0.7358], ["O", 0.6695, 0.7763, 0.7765], ["O", 0.7942, 0.666, 0.6968], ["Si", 0.5266, 0.7147, 0.6652], ["Si", 0.674, 0.9781, 0.5541], ["O", 0.8942, 0.8501, 0.7586], ["O", 0.8013, 0.245, 0.5851], ["O", 0.1704, 0.2988, 0.6526], ["Hf", 0.9853, 0.2684, 0.6682], ["Hf", 0.7847, 0.3873, 0.9226], ["O", 0.7532, 0.0034, 0.5131], ["O", 0.9937, 0.4626, 0.4772], ["O", 0.6016, 0.3335, 0.9513], ["O", 0.6459, 0.4124, 0.7347], ["O", 0.7331, 0.5833, 0.8066], ["O", 0.3586, 0.5825, 0.8482], ["O", 0.4164, 0.9193, 0.9748], ["O", 0.5168, 0.7171, 0.9527], ["O", 0.6094, 0.0025, 0.7919], ["O", 0.7377, 0.2352, 0.8971], ["O", 0.9908, 0.3902, 0.6137], ["Hf", 0.7371, 0.4982, 0.684], ["Si", 0.9956, 0.1138, 0.7646], ["O", 0.6363, 0.7581, 0.6387], ["Hf", 0.869, 0.6406, 0.8547], ["Si", 0.9126, 0.3518, 0.4993], ["Hf", 0.5931, 0.6571, 0.5281], ["O", 0.3252, 0.2243, 0.816], ["O", 0.6768, 0.8331, 0.5575], ["O", 0.3274, 0.4246, 0.593], ["O", 0.4297, 0.6508, 0.6359], ["Hf", 0.3971, 0.6723, 0.9045], ["O", 0.7512, 0.2623, 0.8191], ["Hf", 0.6652, 0.6606, 0.9214], ["Hf", 0.9088, 0.9308, 0.5188], ["O", 0.0447, 0.9993, 0.4853], ["Hf", 0.0285, 0.5125, 0.7609], ["O", 0.4613, 0.8265, 0.8103], ["O", 0.1389, 0.7985, 0.8282], ["O", 0.5714, 0.7117, 0.8691], ["O", 0.4024, 0.4185, 0.6828], ["O", 0.3276, 0.5384, 0.9436], ["Hf", 0.318, 0.1565, 0.8756], ["Si", 0.0664, 0.7304, 0.5669], ["O", 0.2567, 0.1822, 0.4816], ["O", 0.0706, 0.6633, 0.6109], ["O", 0.7259, 0.5433, 0.9618], ["O", 0.1378, 0.5937, 0.4517], ["O", 0.5062, 0.5213, 0.5632], ["O", 0.4487, 0.2822, 0.5312], ["Hf", 0.1735, 0.6182, 0.8442], ["O", 0.8596, 0.3622, 0.9811], ["Hf", 0.3896, 0.4374, 0.525], ["Hf", 0.393, 0.8211, 0.7483], ["O", 0.4436, 0.6515, 0.7604], ["O", 0.9368, 0.4138, 0.8062], ["Hf", 0.1919, 0.8829, 0.8818], ["O", 0.8653, 0.0266, 0.9435], ["Hf", 0.9639, 0.677, 0.6614], ["O", 0.0873, 0.9971, 0.7657], ["O", 0.4715, 0.8135, 0.6951], ["O", 0.532, 0.5356, 0.9079], ["Hf", 0.3218, 0.8574, 0.524], ["Hf", 0.5602, 0.6648, 0.8115], ["Hf", 0.8158, 0.42, 0.5955], ["O", 0.9434, 0.371, 0.8978], ["O", 0.5476, 0.0397, 0.553], ["O", 0.8687, 0.0777, 0.7818], ["O", 0.2371, 0.0205, 0.8444], ["O", 0.2653, 0.179, 0.7299], ["O", 0.3615, 0.3922, 0.458], ["O", 0.2185, 0.7102, 0.8969], ["O", 0.9361, 0.7994, 0.5598], ["O", 0.758, 0.5261, 0.8835], ["O", 0.1632, 0.2263, 0.5691], ["Hf", 0.2556, 0.3342, 0.7068], ["Hf", 0.4324, 0.1153, 0.5149], ["O", 0.9408, 0.1335, 0.6345], ["O", 0.1935, 0.0091, 0.9317], ["Si", 0.1059, 0.5413, 0.4981], ["O", 0.4537, 0.758, 0.5384], ["O", 0.5693, 0.5955, 0.6926], ["O", 0.0094, 0.2491, 0.5006], ["O", 0.833, 0.73, 0.9101], ["Hf", 0.0747, 0.7953, 0.7692], ["O", 0.0546, 0.6357, 0.5291], ["O", 0.0157, 0.9289, 0.8926], ["O", 0.5027, 0.5395, 0.4882], ["O", 0.1826, 0.4292, 0.8351], ["O", 0.8933, 0.812, 0.6406], ["O", 0.9603, 0.0689, 0.5567], ["O", 0.762, 0.0171, 0.5923], ["O", 0.5282, 0.4723, 0.8013], ["O", 0.8377, 0.3597, 0.6701], ["O", 0.5784, 0.1422, 0.462], ["O", 0.6082, 0.0917, 0.9697], ["Hf", 0.2369, 0.1005, 0.7827], ["O", 0.7613, 0.0335, 0.8549], ["O", 0.6454, 0.4437, 0.6314], ["O", 0.1764, 0.815, 0.5585], ["O", 0.846, 0.5736, 0.6326], ["O", 0.2566, 0.7813, 0.4779], ["O", 0.1602, 0.6146, 0.7821], ["Hf", 0.1285, 0.1317, 0.5205], ["Hf", 0.5062, 0.969, 0.9216], ["Si", 0.7927, 0.176, 0.8567], ["O", 0.4281, 0.9647, 0.479], ["O", 0.7275, 0.6035, 0.5674], ["O", 0.3958, 0.3251, 0.8783], ["O", 0.228, 0.817, 0.74], ["O", 0.6633, 0.8877, 0.9214], ["O", 0.2017, 0.4632, 0.5228], ["Hf", 0.4523, 0.4004, 0.93], ["O", 0.0564, 0.1835, 0.9679], ["Hf", 0.8293, 0.905, 0.8968], ["O", 0.8794, 0.4232, 0.5398], ["O", 0.0187, 0.6695, 0.7221], ["O", 0.153, 0.2163, 0.8864]]}, "definitions": "The barrier for holes is the channel's valence edge less the insulator's, and that for electrons is the insulator's conduction edge less the channel's. By our own rule, the glass's valence edge passes over one filled level for every 20 anions, which in oxides usually puts it 0.2 to 0.7 eV under the highest, and with nitrogen can put it further. Its conduction edge passes over up to as many empty levels that are spread over fewer than ten atoms.", "run_times": ["r²SCAN and HSE06 on the channel's crystal in our DFT code (8 atoms): 46 s on 16 vCPUs (Intel Xeon).", "melt, quench and vibrations of the glass with PET-MAD, 6 runs (105 atoms): 2,193 to 2,435 s each on 4 vCPUs (AMD EPYC).", "r²SCAN relaxation of the glass in our DFT code, 6 runs (105 atoms): 224 to 977 s each on 16 vCPUs (AMD EPYC, Intel Xeon).", "levels of the glass in our DFT code, once with HSE06 and twice with dielectric-dependent PBE0, 6 runs (105 atoms): 405 to 776 s each on 16 vCPUs (AMD EPYC, Intel Xeon).", "melt and quench of the insulator on the channel with PET-MAD, 10 runs (235 atoms): 507 to 1,144 s each on 16 vCPUs (AMD EPYC, Intel Xeon).", "r²SCAN relaxation of the stack in our DFT code, 10 runs (235 atoms): 318 to 927 s each on 16 vCPUs (AMD EPYC, Intel Xeon)."]}